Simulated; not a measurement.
{"material": "amorphous SiO₂/largely crystalline HfO₂ with an oxide layer of 75% Ta and 25% Be", "family": "dipole layers between amorphous silica and largely crystalline hafnia", "design": {"dopant": "Ta", "codopant": "Be", "share": 25}, "added_cations_1e14_per_cm2": {"Be": 1.81, "Ta": 5.44}, "method": "Learned potentials made this structure. NEP89 quenched the two films, and PET-MAD relaxed them, and then, with every mass set to 25 u, melted the middle of the stack at 5000 K, held it at 3200 K for 4.5 ps, cooled it to 1400 K in 9 ps and then to 100 K, and relaxed it. r²SCAN at 500 eV (PAW, Γ point, dipole correction) then relaxed it for up to 12 steps, towards 0.12 eV/Å. Atoms tagged 0 stayed where the potentials put them, and those tagged 2 moved as one body. The undoped stacks' and crystalline oxides' values were calculated beforehand in the DFT code, with the same PAW files. A threshold shift is the vacuum step of a blank, which is the same stack with a layer of HfO₂, less this stack's.", "check_against_measurements": "This method missed its check: for six elements, differences between mean shifts were 0.32 V off, where 0.25 was allowed and predicting no change gives 0.44. That supports a large change's direction, and not its size. The other quantities are unchecked. No measured shift was compared for Be.", "limits": "There is no silicon channel, gate metal or fixed charge, and the layer was put at the interface by hand. The potentials have no explicit long-range electrostatics. PET-MAD's energies favour large dipoles more than r²SCAN's do, so it probably exaggerates differences between layers. The slab's free faces can set its gap. The melt's height is fixed by an assumed volume for each oxide, which the added thickness mostly repeats.", "note": "This is one small glass. Its step scatters from glass to glass by 0.6 to 1.2 V, depending on the layer, so only the mean of many is a prediction. A state's shares are as the DFT code divides it among the atoms, and another division would give other shares.", "zero_of_the_shifts": "The blank only adds HfO₂ to HfO₂, which should shift nothing, yet its vacuum step lies 0.26 ± 0.05 V from that of the stack with no layer, for an unknown cause. So the zero of these shifts is unsure by about that much, and those from the blank were mostly more negative than the measured ones. This layer's mean shift is negative from the blank and positive from the stack with no layer, so the calculation doesn't show which way it moves a threshold.", "threshold_shift_of_all_cells_V": {"mean": -0.051, "standard_error": 0.069, "cells": 128, "mean_from_the_stack_with_no_layer": 0.214}, "r2SCAN": {"vacuum_step_hafnia_less_silica_eV": -1.455, "slab_gap_eV": 3.838, "highest_filled_state_shares": {"Si": 0.0, "O": 0.96, "Hf": 0.04, "Ta": 0.0, "Be": 0.0}, "lowest_empty_state_shares": {"Si": 0.0, "O": 0.33, "Hf": 0.1, "Ta": 0.56, "Be": 0.0}, "threshold_shift_V": -0.053, "largest_force_left_eV_per_angstrom": 2.797, "dopants": {"Be": {"effective_coordination_number": 2.78, "oxygen_bond_angstrom": 1.553, "share_of_its_oxygens_on_Si": 0.5, "share_of_its_oxygens_on_Hf": 0.33}, "Ta": {"effective_coordination_number": 5.3, "oxygen_bond_angstrom": 1.956, "share_of_its_oxygens_on_Si": 0.24, "share_of_its_oxygens_on_Hf": 0.66}}, "Si_O_Si_bridges": 42, "oxygens_on_one_Si": 12, "O_O_bonds": 0}, "structure_from_the_learned_potentials": {"cell_angstrom": [10.5, 10.5, 29.0], "elements": "Si O O O O O O Si O Si O O Si O Si Si O O O O O O O Si O Si Si Si O Si O O Si O Si O O O Si Si O O O O O O Si Si O O O O O O Si Si O O O O O Si Si O O O O Si O Si O Si O Hf Hf O Hf Hf Hf O O Hf Hf O O Hf Hf O Hf O O O O O O O Hf O Hf Hf O O O Hf O O O O O O Hf O O Hf O O O Hf O O O Hf O O O Hf O Hf O O O O O O O Hf Hf O Hf Hf O O O O Ta O Ta O Ta O O Be O O O O O Ta O O O O Ta O O O Ta Be O", "tags": "0001010101010001011001101010100111000001011010011110001100101100101111101222212122212212112121222111122122112211111112222221122111212121122121111111111111111111111111111", "positions_angstrom": [[4.192, 7.309, 6.198], [10.113, 2.678, 6.874], [5.676, 0.878, 5.076], [3.149, 5.718, 12.493], [7.445, 2.252, 6.582], [4.543, 7.755, 12.291], [2.158, 2.069, 6.353], [5.89, 8.365, 11.582], [2.629, 6.923, 5.971], [10.287, 1.103, 11.388], [1.363, 6.406, 8.299], [2.478, 7.414, 10.527], [7.486, 5.762, 8.533], [6.693, 7.176, 8.419], [5.198, 10.013, 5.895], [8.05, 0.379, 9.632], [8.448, 8.192, 6.332], [7.576, 5.198, 10.03], [9.315, 8.526, 12.56], [10.499, 6.681, 5.931], [5.989, 3.708, 5.208], [2.806, 2.692, 10.847], [1.22, 5.213, 10.809], [3.377, 1.341, 7.148], [9.085, 5.867, 12.092], [1.363, 6.176, 6.671], [3.5, 9.283, 15.535], [5.959, 2.256, 5.958], [6.406, 9.713, 12.246], [1.162, 3.162, 7.034], [6.44, 9.789, 6.916], [6.853, 4.669, 12.611], [1.216, 6.59, 9.888], [8.958, 0.304, 10.961], [8.837, 1.728, 7.179], [5.156, 6.067, 5.839], [8.263, 9.516, 8.735], [6.666, 4.734, 7.578], [5.213, 7.354, 9.036], [1.502, 5.279, 12.409], [4.788, 8.552, 5.292], [4.438, 0.88, 11.758], [4.652, 6.18, 10.076], [4.737, 2.256, 7.058], [6.563, 0.729, 10.152], [1.644, 3.34, 8.59], [6.424, 5.077, 5.984], [6.059, 0.724, 11.72], [6.736, 1.841, 12.628], [2.323, 1.634, 13.233], [10.218, 2.558, 12.088], [8.926, 6.031, 7.849], [8.643, 1.626, 8.786], [3.774, 10.405, 6.564], [3.491, 2.114, 12.211], [7.548, 5.658, 11.605], [4.245, 7.67, 7.796], [7.83, 5.786, 5.484], [5.377, 8.625, 10.042], [1.404, 4.589, 6.348], [0.166, 0.311, 12.771], [9.928, 7.238, 11.966], [8.938, 6.659, 6.339], [8.978, 0.225, 6.567], [4.972, 9.527, 14.985], [2.813, 1.052, 8.646], [10.412, 7.395, 10.405], [2.008, 2.09, 9.591], [0.777, 1.177, 10.122], [3.729, 6.766, 11.315], [6.97, 7.184, 11.601], [8.029, 9.513, 7.124], [9.051, 6.603, 18.474], [9.509, 1.431, 23.497], [4.262, 9.264, 22.396], [0.763, 7.826, 23.921], [6.01, 1.429, 23.498], [2.006, 4.743, 16.529], [9.509, 6.68, 23.496], [4.488, 9.332, 20.292], [2.511, 8.148, 22.104], [7.759, 9.267, 22.399], [2.511, 6.677, 23.493], [4.109, 4.307, 20.14], [0.757, 5.385, 23.863], [0.76, 4.014, 22.395], [7.722, 2.594, 17.877], [7.755, 5.387, 23.87], [2.22, 1.828, 20.2], [0.431, 1.277, 20.113], [7.761, 2.58, 23.923], [1.165, 7.899, 16.897], [6.011, 2.9, 22.108], [1.253, 5.545, 18.209], [7.762, 7.829, 23.924], [4.26, 7.826, 23.922], [7.759, 4.017, 22.397], [7.89, 6.289, 15.963], [6.037, 3.26, 13.836], [6.016, 0.277, 19.757], [7.663, 9.572, 20.177], [2.51, 2.897, 22.102], [4.258, 2.576, 23.922], [1.554, 1.252, 16.963], [7.756, 0.138, 23.872], [9.498, 0.178, 21.912], [1.528, 2.969, 15.792], [0.316, 8.962, 20.091], [0.763, 2.576, 23.921], [2.506, 0.173, 21.911], [2.469, 5.366, 19.839], [5.481, 1.898, 15.241], [3.939, 4.713, 17.294], [5.851, 5.337, 16.557], [0.756, 6.712, 12.954], [1.304, 4.07, 13.374], [5.839, 1.634, 17.954], [0.761, 9.264, 22.395], [9.509, 8.152, 22.108], [6.006, 0.177, 21.912], [0.757, 0.135, 23.865], [4.26, 4.015, 22.395], [2.507, 5.423, 21.91], [5.297, 9.812, 18.055], [6.366, 4.116, 18.182], [6.011, 6.678, 23.497], [6.004, 5.426, 21.91], [4.58, 3.103, 18.576], [2.557, 2.618, 18.247], [6.14, 6.992, 17.753], [4.261, 0.135, 23.867], [10.216, 0.714, 17.662], [6.011, 8.151, 22.108], [4.377, 1.665, 20.044], [9.498, 5.427, 21.911], [5.952, 0.281, 16.207], [9.501, 10.48, 19.606], [9.51, 2.902, 22.108], [2.51, 1.428, 23.495], [0.293, 7.571, 18.636], [4.26, 5.384, 23.866], [2.971, 0.219, 16.092], [7.921, 1.534, 19.509], [1.271, 3.851, 20.313], [9.057, 4.555, 15.739], [9.538, 3.275, 14.541], [0.978, 7.488, 15.1], [7.89, 1.131, 16.526], [9.235, 10.275, 15.98], [9.34, 3.74, 17.352], [2.544, 7.446, 19.36], [9.398, 9.898, 13.147], [4.292, 3.288, 12.931], [2.412, 10.477, 18.693], [5.035, 5.194, 14.74], [3.629, 8.308, 16.864], [9.969, 8.555, 15.162], [0.604, 2.199, 13.797], [7.17, 3.937, 15.687], [2.561, 5.998, 15.07], [7.455, 9.181, 16.311], [2.378, 8.643, 14.537], [7.852, 7.587, 17.348], [8.58, 0.042, 14.284], [0.331, 0.839, 15.279], [0.13, 5.696, 15.659], [3.534, 8.995, 18.659], [3.73, 5.628, 14.098], [9.339, 8.978, 17.865]]}, "structure_after_r2SCAN": {"cell_angstrom": [10.5, 10.5, 29.0], "elements": "Si O O O O O O Si O Si O O Si O Si Si O O O O O O O Si O Si Si Si O Si O O Si O Si O O O Si Si O O O O O O Si Si O O O O O O Si Si O O O O O Si Si O O O O Si O Si O Si O Hf Hf O Hf Hf Hf O O Hf Hf O O Hf Hf O Hf O O O O O O O Hf O Hf Hf O O O Hf O O O O O O Hf O O Hf O O O Hf O O O Hf O O O Hf O Hf O O O O O O O Hf Hf O Hf Hf O O O O Ta O Ta O Ta O O Be O O O O O Ta O O O O Ta O O O Ta Be O", "tags": "0001010101010001011001101010100111000001011010011110001100101100101111101222212122212212112121222111122122112211111112222221122111212121122121111111111111111111111111111", "positions_angstrom": [[4.192, 7.309, 6.198], [10.113, 2.678, 6.874], [5.676, 0.878, 5.076], [3.259, 5.624, 12.389], [7.445, 2.252, 6.582], [4.598, 7.723, 12.26], [2.158, 2.069, 6.353], [5.936, 8.344, 11.549], [2.629, 6.923, 5.971], [10.289, 1.058, 11.408], [1.363, 6.406, 8.299], [2.486, 7.388, 10.532], [7.486, 5.762, 8.533], [6.693, 7.176, 8.419], [5.198, 10.013, 5.895], [8.066, 0.379, 9.639], [8.448, 8.192, 6.332], [7.621, 5.165, 10.008], [9.368, 8.4, 12.55], [10.499, 6.681, 5.931], [5.989, 3.708, 5.208], [2.921, 2.719, 10.835], [1.296, 5.132, 10.742], [3.377, 1.341, 7.148], [9.047, 5.764, 12.16], [1.363, 6.176, 6.671], [3.86, 9.182, 15.242], [5.959, 2.256, 5.958], [6.465, 9.677, 12.221], [1.162, 3.162, 7.034], [6.44, 9.789, 6.916], [6.698, 4.62, 12.47], [1.239, 6.541, 9.882], [9.012, 0.23, 10.924], [8.837, 1.728, 7.179], [5.156, 6.067, 5.839], [8.263, 9.516, 8.735], [6.666, 4.734, 7.578], [5.213, 7.354, 9.036], [1.618, 5.185, 12.33], [4.788, 8.552, 5.292], [4.514, 0.924, 11.817], [4.672, 6.165, 10.04], [4.737, 2.256, 7.058], [6.636, 0.82, 10.257], [1.644, 3.34, 8.59], [6.424, 5.077, 5.984], [6.12, 0.718, 11.815], [6.736, 1.735, 12.905], [2.315, 1.549, 13.14], [10.135, 2.506, 12.118], [8.926, 6.031, 7.849], [8.643, 1.626, 8.786], [3.774, 10.405, 6.564], [3.527, 2.133, 12.245], [7.532, 5.613, 11.574], [4.245, 7.67, 7.796], [7.83, 5.786, 5.484], [5.386, 8.634, 10.029], [1.404, 4.589, 6.348], [0.12, 0.26, 12.798], [9.949, 7.096, 11.972], [8.938, 6.659, 6.339], [8.978, 0.225, 6.567], [5.289, 9.728, 14.748], [2.813, 1.052, 8.646], [10.393, 7.256, 10.406], [2.055, 2.114, 9.612], [0.84, 1.214, 10.199], [3.766, 6.751, 11.282], [7.005, 7.155, 11.547], [8.029, 9.513, 7.124], [9.317, 6.627, 18.847], [9.954, 0.966, 23.187], [4.706, 8.799, 22.086], [1.207, 7.36, 23.611], [6.455, 0.964, 23.188], [2.231, 4.623, 16.369], [9.954, 6.215, 23.186], [4.914, 8.942, 19.938], [2.956, 7.683, 21.794], [8.204, 8.802, 22.09], [2.955, 6.212, 23.183], [4.553, 3.788, 19.868], [1.202, 4.92, 23.553], [1.205, 3.549, 22.085], [8.316, 2.272, 17.89], [8.2, 4.922, 23.56], [2.712, 1.485, 19.905], [0.92, 0.898, 19.919], [8.206, 2.114, 23.614], [1.677, 7.689, 16.721], [6.455, 2.435, 21.798], [1.446, 5.281, 18.085], [8.206, 7.364, 23.614], [4.704, 7.361, 23.612], [8.204, 3.552, 22.088], [8.108, 6.362, 16.474], [6.091, 3.344, 13.927], [6.332, -0.036, 19.476], [7.969, 8.905, 19.507], [2.955, 2.432, 21.793], [4.703, 2.111, 23.612], [1.781, 1.055, 16.76], [8.2, -0.327, 23.562], [9.943, -0.287, 21.603], [1.775, 2.834, 15.713], [0.808, 8.626, 19.924], [1.207, 2.111, 23.611], [2.95, -0.292, 21.601], [2.973, 4.983, 19.469], [5.514, 2.178, 15.674], [4.047, 4.604, 17.404], [6.207, 5.438, 16.589], [0.834, 6.588, 12.879], [1.414, 3.967, 13.271], [6.477, 1.393, 17.952], [1.206, 8.799, 22.086], [9.954, 7.687, 21.798], [6.45, -0.288, 21.602], [1.202, -0.33, 23.555], [4.705, 3.55, 22.085], [2.952, 4.958, 21.601], [5.444, 9.827, 17.697], [6.742, 3.868, 17.818], [6.455, 6.212, 23.187], [6.449, 4.961, 21.6], [4.998, 2.773, 18.157], [3.002, 2.198, 17.965], [6.242, 6.938, 18.052], [4.705, -0.33, 23.558], [10.311, 0.738, 17.593], [6.456, 7.685, 21.799], [4.787, 1.266, 19.73], [9.943, 4.962, 21.601], [6.329, 0.347, 16.024], [9.998, 10.181, 19.391], [9.955, 2.436, 21.798], [2.955, 0.963, 23.185], [0.725, 7.276, 18.466], [4.705, 4.919, 23.556], [3.033, -0.022, 15.781], [8.368, 1.059, 19.506], [1.762, 3.446, 19.98], [9.241, 4.683, 15.787], [9.796, 3.339, 14.649], [1.353, 7.411, 14.935], [8.248, 1.277, 16.2], [9.448, 10.055, 15.953], [9.517, 3.834, 17.381], [2.983, 7.073, 19.064], [9.451, 9.726, 13.211], [4.263, 3.271, 13.119], [2.702, 10.063, 18.386], [5.173, 5.192, 14.829], [4.138, 8.099, 16.46], [10.456, 8.649, 14.99], [0.62, 2.162, 13.771], [7.429, 4.262, 15.285], [2.727, 5.814, 14.863], [7.769, 9.244, 16.742], [2.809, 8.417, 14.243], [8.008, 7.708, 18.052], [8.506, -0.315, 14.354], [0.387, 0.812, 15.218], [0.344, 5.738, 15.602], [3.902, 8.649, 18.306], [3.928, 5.429, 13.976], [9.982, 8.76, 17.637]]}, "run_times": ["melt and quench of 2 cells with the learned potential PET-MAD, 64 runs (169 atoms): 2,091 to 5,476 s each on 4 vCPUs (AMD EPYC, Intel Xeon).", "r²SCAN relaxation, 128 runs (169 atoms): 141 to 1,250 s each on 16 vCPUs (AMD EPYC, Intel Xeon).", "HSE06 single point, 4 runs (169 atoms): 439 to 1,078 s each on 16 vCPUs (AMD EPYC, Intel Xeon)."]}